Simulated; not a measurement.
{"formula": "RuSi2", "space_group": "Cmce", "property": "elastic stiffness", "method": {"name": "r²SCAN, from the stresses under strains of about 1% with the atoms relaxed, at 0 K", "program": "dft", "known_error": "In our tests of r²SCAN on semiconductors and insulators without moments, the bulk modulus was typically 6% from the measured one (167 crystals), and the shear modulus 4%, mostly too high (57)."}, "notes": ["The constants are the independent ones, in Voigt's notation, with x along a and y in the plane of a and b.", "The first three moduli are a polycrystal's, as Hill's means of Reuss's and Voigt's bounds, and they give the sound speeds and the Debye temperature. The hydrostatic bulk modulus is a single crystal's, in the limit of zero pressure. The minimum conductivity is Cahill's estimate of what vibrations alone would carry in the same solid fully disordered, at high temperature, and isn't the crystal's.", "An elastically stable crystal can still have unstable vibrations.", "The remaining notes are on the crystal's structure and ground state.", "In an intermetallic compound, boride, carbide or silicide of a transition metal, the gap in r²SCAN can be too wide as well as too narrow."], "structure": {"cell": {"a": 10.136, "b": 8.071, "c": 8.172}, "sites": [["Ru", "8d", 0.2148, 0, 0], ["Ru", "8f", 0, 0.1887, 0.1829], ["Si", "16g", 0.1269, 0.0508, 0.7248], ["Si", "16g", 0.1277, 0.2227, 0.4441]], "relaxed_in": "r²SCAN", "starting_structure": "a calculated one from the Materials Project"}, "values": {"bulk_modulus_GPa": 201, "shear_modulus_GPa": 123, "young_modulus_GPa": 306, "poisson_ratio": 0.25, "elastically_stable": true, "elastic_constants_GPa": {"C11": 313, "C12": 136, "C13": 109, "C22": 386, "C23": 129, "C33": 376, "C44": 115, "C55": 130, "C66": 139}, "density_g_per_cm3": 6.25, "hydrostatic_bulk_modulus_GPa": 200, "bulk_modulus_bounds_GPa": [200, 202], "shear_modulus_bounds_GPa": [122, 124], "universal_anisotropy_index": 0.07, "bulk_over_shear_modulus": 1.64, "young_moduli_along_x_y_z_GPa": [253, 307, 318], "linear_compressibilities_along_x_y_z_per_TPa": [2.06, 1.33, 1.61], "longitudinal_sound_speed_km_per_s": 7.64, "transverse_sound_speed_km_per_s": 4.43, "mean_sound_speed_km_per_s": 4.92, "debye_temperature_K": 609, "minimum_lattice_thermal_conductivity_W_per_m_K": 1.6}, "ground_state": {"method": "r²SCAN", "program": "dft", "energy_above_hull_meV_per_atom": 0, "magnetic_order": "none"}, "run_times": {"this_property": ["r²SCAN relaxation in a fixed cell for the elastic constants, 6 runs (24 atoms, 150 k-points): from 25 s (4 steps) to 36 s (5 steps) on 16 vCPUs (AMD EPYC), summing to 3.0 min."]}}